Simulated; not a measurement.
{"formula": "YMg", "space_group": "Pm-3m", "property": "relaxed structure and ground state", "method": {"name": "vdW-DF-cx", "program": "VASP 6.6.1", "in_general": "The crystal is relaxed with density functional theory in VASP, a plane-wave PAW code, using vdW-DF-cx, a nonlocal van der Waals functional, with spin. DFT starts from a learned potential's guess (PET-MAD or PET-OMat) where that lies near the starting structure, and from the starting structure too where the guess goes far. A few collinear magnetic orders are tried wherever a moment survives, and the relaxation keeps the starting symmetry unless such an order lowers it. All this is at 0 K, for perfectly ordered crystals, without zero-point energy, spin–orbit coupling or a Hubbard U. VASP gives the energies, forces and stresses, and our own optimiser moves the atoms and the cell, with the stress corrected for the finite cutoff."}, "structure": {"cell": {"a": 3.772}, "sites": [["Y", "1a", 0, 0, 0], ["Mg", "1b", 0.5, 0.5, 0.5]], "relaxed_in": "vdW-DF-cx", "starting_structure": "a measured one from the Crystallography Open Database", "before_relaxation": {"space_group": "Pm-3m", "cell": {"a": 3.797}, "sites": [["Y", "1a", 0, 0, 0], ["Mg", "1b", 0.5, 0.5, 0.5]]}}, "values": {"volume_Å3_per_atom": 26.83, "density_g_per_cm3": 3.5, "formation_energy_eV_per_atom": -0.1, "band_gap_eV": 0.0, "magnetic_order": "none"}, "measured": ["Measured at an unlisted temperature: a = 3.797 Å (Zanicchi et al., Journal of the Less-Common Metals 142, L31, 1988; COD 1539461). The relaxed volume is 2.0% smaller."], "notes_on_the_results": {"notes": ["Relaxed YMg: space group Pm-3m, 2 atoms in the primitive cell, 26.83 Å³ per atom, 3.50 g/cm³", "Neighbours: Y has 8 Mg at 3.27 Å and 6 Y at 3.77 Å. Mg has 8 Y at 3.27 Å [cube]. The shortest Mg–Mg distance is 3.77 Å.", "Formation energy: −0.100 eV per atom, from hcp Y (space group P6_3/mmc) and hcp Mg (space group P6_3/mmc).", "Magnetism: no moments. No lower state came from starting with parallel spins.", "Band gap (vdW-DF-cx): none, so it is a metal. The density of states at the Fermi level, averaged over about 0.1 eV, is 1.47 per eV per atom."]}, "run_times": {"this_calculation": ["VASP, vdW-DF-cx single point, 3 runs (2 atoms, light settings): from 21 s (686 k-points, spin-polarised) to 39 s (686 k-points) on 16 vCPUs, summing to 90 s.", "The learned potential PET-OMat, finite-difference Hessian to precondition DFT's relaxation, 2 runs (2 atoms): 4 to 5 s each on 4 vCPUs (AMD EPYC).", "VASP, vdW-DF-cx relaxation, 2 runs (2 atoms): 62 s (2,048 k-points, 3 steps) and 17 min (864 k-points, 11 steps) on 16 vCPUs.", "VASP, vdW-DF-cx single point with band energies (2 atoms, 864 k-points, bands at 85 k-points): 28 s on 16 vCPUs (Intel Xeon).", "Together these used 5.3 vCPU-hours."]}}